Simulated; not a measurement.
{"formula": "Ru3P2", "space_group": "P-3m1", "property": "electric field gradients and quadrupole couplings", "method": {"name": "r²SCAN", "program": "dft", "known_error": "In our tests on 74 crystals, 83 quadrupole couplings of various elements lay typically 10% from the measured ones, and within 25% four times in five, though small ones can be far off."}, "notes": ["The gradients are for atoms at rest. Vzz is the tensor's principal value of largest size. A coupling is the size of eQVzz/h, for the isotope's tabulated quadrupole moment Q (Stone, IAEA, INDC(NDS)-0833, 2021). A site's number counts its element's sites in the structure's order."], "caution": "Some of these results are doubtful; see the notes after them.", "values": {"sites": {"Ru1": {"Vzz_1e21_V_per_m2": -0.58, "asymmetry": 0.0, "Vzz_axis": "along c", "isotope": "101Ru", "quadrupole_coupling_size_MHz": 6.46, "highest_NQR_line_MHz": 1.94}, "Ru2": {"Vzz_1e21_V_per_m2": -2.71, "asymmetry": 0.0, "Vzz_axis": "along c (towards a neighbouring P)", "isotope": "101Ru", "quadrupole_coupling_size_MHz": 30.1, "highest_NQR_line_MHz": 9.04}, "P": {"Vzz_1e21_V_per_m2": 3.05, "asymmetry": 0.0}}}, "structure": {"cell": {"a": 3.791, "c": 5.528}, "sites": [["Ru", "1a", 0, 0, 0], ["Ru", "2d", "1/3", "2/3", 0.3375], ["P", "2d", "1/3", "2/3", 0.7674]], "relaxed_in": "r²SCAN", "starting_structure": "a calculated one from the Alexandria database"}, "ground_state": {"method": "r²SCAN", "program": "dft", "energy_above_hull_meV_per_atom": 0, "magnetic_order": "none"}, "notes_on_the_results": {"notes": ["By Löwdin's projections, Ru1's d orbitals hold 7.48 electrons, and dxy + dx²−y² − (dxz + dyz)/2 − dz² is +0.06, with z along the axis of Vzz; Ru2's d orbitals hold 7.48 electrons, and dxy + dx²−y² − (dxz + dyz)/2 − dz² is −0.04, with z along the axis of Vzz. These counts move charge from anions to cations, so they compare only between sites with like neighbours, and to about 0.03 electron. A positive imbalance makes Vzz more positive, but uneven p orbitals, which aren't counted, often outweigh it.", "At P, a coarser mesh of k-points may change the gradient by up to a quarter, or by 0.04 × 10²¹ V/m² where it is small."]}, "run_times": {"this_property": ["r²SCAN single point with electric field gradients (5 atoms, 7,260 k-points): 10 s on 16 vCPUs (AMD EPYC).", "r²SCAN single point with electric field gradients (5 atoms, 3,468 k-points): 20 s on 4 vCPUs (AMD EPYC).", "r²SCAN single point (5 atoms, 1,521 k-points): 9 s on 4 vCPUs (AMD EPYC).", "Together these used 4.6 vCPU-minutes."]}}